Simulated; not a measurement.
{"formula": "MnNi2Cu", "space_group": "P4/mmm", "property": "electric field gradients and quadrupole couplings", "method": {"name": "r²SCAN", "program": "our DFT code", "known_error": "In our tests on 74 crystals, none a known magnet or with a U, 83 quadrupole couplings lay typically 10% from the measured ones, but small ones can be far off, and in four salts with nearly degenerate d orbitals Fe's Mössbauer splittings were mostly 1.6 to 3 times too large."}, "notes": ["The gradients are for atoms at rest. Vzz is the tensor's principal value of largest size. A coupling is the size of eQVzz/h, for the isotope's tabulated quadrupole moment Q (Stone, IAEA, INDC(NDS)-0833, 2021).", "The gradient at Ni is less sure than the known error says. In our repeats of gradients over 0.3 × 10²¹ V/m² that passed our other checks, our DFT code's and VASP's sizes differed by over a quarter at 17 of 48 sites of Ni and 12 of 44 of Ir, against 4% of all others.", "The gradients are those of the magnetic state, whose order, uneven filling of the orbitals or slight distortion can give a site a gradient or an asymmetry that the structure's symmetry forbids. Where it makes a site's atoms differ, the largest is given. An NQR line leaves out the hyperfine field of that order, which would split it.", "The remaining notes are on the crystal's structure and ground state.", "r²SCAN can give a metal moments that are too large, or that the real one lacks, and can choose the wrong order."], "caution": "Some of these results are doubtful; see the notes after them.", "structure": {"cell": {"a": 2.899, "c": 5.495}, "sites": [["Mn", "1a", 0, 0, 0], ["Ni", "2h", 0.5, 0.5, 0.2567], ["Cu", "1b", 0, 0, 0.5]], "relaxed_in": "r²SCAN", "starting_structure": "a calculated one from the Alexandria database"}, "values": {"sites": {"Mn": {"Vzz_1e21_V_per_m2": 0.8, "asymmetry": 0.0, "isotope": "55Mn", "quadrupole_coupling_size_MHz": 6.36, "highest_NQR_line_MHz": 1.91}, "Ni": {"Vzz_1e21_V_per_m2": -1.22, "asymmetry": 0.0, "isotope": "61Ni", "quadrupole_coupling_size_MHz": 4.76, "highest_NQR_line_MHz": 2.38}, "Cu": {"Vzz_1e21_V_per_m2": 0.95, "asymmetry": 0.0, "Vzz_axis": "along c", "isotope": "63Cu", "quadrupole_coupling_size_MHz": 5.04, "highest_NQR_line_MHz": 2.52}}}, "ground_state": {"method": "r²SCAN", "program": "our DFT code", "energy_above_hull_meV_per_atom": 68, "magnetic_order": "ferromagnetic"}, "notes_on_the_results": {"notes": ["By Löwdin's projections, Cu's d orbitals hold 9.77 electrons, and dxy + dx²−y² − (dxz + dyz)/2 − dz² is +0.03, with z along the axis of Vzz. These counts move charge from anions to cations, so they compare only between sites with like neighbours, and to about 0.03 electron. A positive imbalance makes Vzz more positive, but uneven p orbitals, which aren't counted, often outweigh it.", "At Mn and Ni, a coarser mesh of k-points may change the gradient by up to a quarter, or by 0.04 × 10²¹ V/m² where it is small.", "The remaining notes are on the crystal's structure and ground state.", "The crystal's relaxation moved far from the starting structure.", "The crystal's relaxation began in space group Pmmm with 4 atoms in the primitive cell, and ended within 0.03 Å of the higher symmetry of space group P4/mmm.", "Another structure of this formula, one from Alexandria in space group P4/mmm too but with its atoms arranged differently, lies 27 meV per atom below the crystal."]}, "run_times": {"this_property": ["Our DFT code, r²SCAN single point with electric field gradients, 2 runs (4 atoms, spin-polarised): 85 s (8,400 k-points) and 3.0 min (21,840 k-points) on 16 vCPUs (Intel Xeon).", "Our DFT code, r²SCAN single point (4 atoms, 4,560 k-points, spin-polarised): 54 s on 16 vCPUs (Intel Xeon).", "Together these used 86 vCPU-minutes."]}}